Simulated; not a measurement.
{"formula": "Pd3Cd2In2", "space_group": "R-3m", "property": "plasma frequency and Fermi velocity", "method": {"name": "r²SCAN", "program": "The DFT code and BoltzTraP2 26.3.1", "known_error": "In our tests on 28 metals, its plasma frequencies missed the measured ones by 13% in the median and were mostly too high, most of all in the magnets Fe and FeSn, at 1.7 and 2.6 times the measured."}, "notes": ["BoltzTraP2 interpolated the bands from 1248 irreducible k-points. The sums over the Fermi surface are at 300 K, without spin–orbit coupling. The plasma frequency is Drude's, unscreened. All electrons are taken to have one mean free path λ, which isn't calculated. Correlations that make electrons heavier are left out."], "values": {"plasma_frequency_eV": 6.0, "rms_fermi_velocity_1e5_m_per_s": 9.3, "resistivity_times_mean_free_path_1e-16_ohm_m2": 13.4, "lowest_plasma_frequency_eV": 4.78, "highest_plasma_frequency_eV": 6.53, "resistivity_times_mean_free_path_along_best_axis_1e-16_ohm_m2": 11.7, "resistivity_times_mean_free_path_along_worst_axis_1e-16_ohm_m2": 19.0}, "structure": {"cell": {"a": 4.548, "c": 22.108}, "sites": [["Pd", "3a", 0, 0, 0], ["Pd", "6c", 0, 0, 0.257], ["Cd", "6c", 0, 0, 0.1313], ["In", "6c", 0, 0, 0.3832]], "relaxed_in": "r²SCAN", "starting_structure": "a calculated one from the Alexandria database"}, "ground_state": {"method": "r²SCAN", "program": "dft", "energy_above_hull_meV_per_atom": 6, "magnetic_order": "none"}, "notes_on_the_results": {"notes": ["The plasma frequency is 6.53 eV in the ab plane and 4.78 along c, with a root mean square of 6.00. On their own k-mesh, these sums have 0.30 states per eV and atom at the Fermi level.", "The resistivity times λ is 11.7 × 10⁻¹⁶ Ω m² in the ab plane and 19.0 along c, with a harmonic mean of 13.4."]}, "run_times": {"this_property": ["r²SCAN single point with band energies, 2 runs (7 atoms, 392 k-points): 7 s (bands at 58 k-points) and 12 s (bands at 169 k-points) on 4 vCPUs (AMD EPYC).", "r²SCAN single point with band energies, 5 runs (7 atoms, 392 k-points): from 8 s (bands at 320 k-points) to 14 s (bands at 396 k-points) on 16 vCPUs (AMD EPYC), summing to 51 s.", "BoltzTraP2, band interpolation and Boltzmann transport, 4 runs (7 atoms, 5 bands): from 14 s (58 irreducible k-points) to 22 s (1,248 irreducible k-points) on 4 vCPUs, summing to 65 s.", "Together these used 19 vCPU-minutes."]}}